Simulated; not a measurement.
{"formula": "Sr2RuO4", "space_group": "I4/mmm", "property": "shifts of the vibrations at Γ with pressure", "method": {"name": "harmonic modes at Γ, from force constants by displacements in r²SCAN, in cells with 2% less and more volume, with the shape and atoms relaxed, in the same magnetic order", "program": "The DFT code, with our own scripts for the modes and their slopes", "known_error": "In our only test on a metal, Sb, the slope was nearly twice the measured one, while in 14 insulators without moments, half of 62 measured slopes, all under 10 cm⁻¹ per GPa, were met within 0.4."}, "notes": ["A Grüneisen parameter is −d ln ν/d ln V, and a slope is that times the frequency over the bulk modulus, both at zero pressure and 0 K.", "In our tests, two codes' Grüneisen parameters differed by up to 0.15 for lines above 170 cm⁻¹, and mostly by up to 0.4 for those from 90 to 150, and none under 90 was compared. For a line near 90 cm⁻¹ that pressure softens fast, they were −5.9 and −4.4.", "The k-points can move a metal's low modes far: in our tests a denser mesh raised one by half in one metal, and made a large imaginary one real in another.", "Wavevectors q are in the reciprocal axes of the conventional cell.", "The remaining notes are on the crystal's structure and ground state.", "Without a U, r²SCAN can turn an insulating oxide or halide with moments into a metal.", "r²SCAN can give a metal moments that are too large, or that the real one lacks, and can choose the wrong order."], "caution": "Some of these results are doubtful; see the notes after them.", "structure": {"cell": {"a": 3.89, "c": 12.691}, "sites": [["Sr", "4e", 0, 0, 0.3538], ["Ru", "2a", 0, 0, 0], ["O", "4c", 0, 0.5, 0], ["O", "4e", 0, 0, 0.1618]], "relaxed_in": "r²SCAN", "starting_structure": "a measured one from the Crystallography Open Database"}, "values": {"highest_mode_slope_cm-1_per_GPa": 11.0, "highest_mode_gruneisen_parameter": 2.54, "least_gruneisen_parameter_of_modes_from_50_cm-1": 0.67, "modes": [{"frequency_cm-1": 111, "symmetry": "Eg", "allowed_in": "Raman", "gruneisen_parameter": 2.7, "slope_cm-1_per_GPa": 2.0, "kinetic_energy_and_motion": "Sr 100%"}, {"frequency_cm-1": 190, "symmetry": "A2u", "allowed_in": "infrared", "gruneisen_parameter": 2.82, "slope_cm-1_per_GPa": 3.7, "kinetic_energy_and_motion": "Sr 48%, Ru 37%, O 15%"}, {"frequency_cm-1": 198, "symmetry": "A1g", "allowed_in": "Raman", "gruneisen_parameter": 2.32, "slope_cm-1_per_GPa": 3.1, "kinetic_energy_and_motion": "Sr 100%"}, {"frequency_cm-1": 235, "symmetry": "Eg", "allowed_in": "Raman", "gruneisen_parameter": 1.01, "slope_cm-1_per_GPa": 1.6, "kinetic_energy_and_motion": "O 100%"}, {"frequency_cm-1": 252, "symmetry": "Eu", "allowed_in": "infrared", "gruneisen_parameter": 1.45, "slope_cm-1_per_GPa": 2.5, "kinetic_energy_and_motion": "O 98%"}, {"frequency_cm-1": 302, "symmetry": "Eu", "allowed_in": "infrared", "gruneisen_parameter": 0.95, "slope_cm-1_per_GPa": 2.0, "kinetic_energy_and_motion": "O 73%, Ru 27%"}, {"frequency_cm-1": 361, "symmetry": "A2u", "allowed_in": "infrared", "gruneisen_parameter": 0.67, "slope_cm-1_per_GPa": 1.7, "kinetic_energy_and_motion": "O 72%, Ru 28%"}, {"frequency_cm-1": 453, "symmetry": "A2u", "allowed_in": "infrared", "gruneisen_parameter": 2.3, "slope_cm-1_per_GPa": 7.2, "kinetic_energy_and_motion": "O 94%; stretches Ru–O"}, {"frequency_cm-1": 554, "symmetry": "A1g", "allowed_in": "Raman", "gruneisen_parameter": 1.55, "slope_cm-1_per_GPa": 5.9, "kinetic_energy_and_motion": "O 100%; stretches Ru–O"}, {"frequency_cm-1": 631, "symmetry": "Eu", "allowed_in": "infrared", "gruneisen_parameter": 2.54, "slope_cm-1_per_GPa": 11.0, "kinetic_energy_and_motion": "O 91%; stretches Ru–O"}], "other_modes_as_cm-1_and_gruneisen_parameter": [[133, 2.5], [288, 1.08]], "bulk_modulus_GPa": 145, "percent_change_of_axes_for_1_percent_of_volume": {"a": 0.31, "c": 0.39}}, "ground_state": {"method": "r²SCAN", "program": "dft", "energy_above_hull_meV_per_atom": 0, "magnetic_order": "ferromagnetic", "kind_of_order_is_decided_in_this_method": false}, "notes_on_the_results": {"notes": ["If it's really a metal, free electrons largely hide the infrared lines.", "Its harmonic spectrum, by frozen waves, has a mode of 124i cm⁻¹ at q = (1/2, 1/2, 0), so the crystal may distort at 0 K, and all of this is for the undistorted structure. r²SCAN can invent an imaginary mode in a magnetic metal: in our test it gave a stable ferromagnet (hcp Co) a large one, in two programs.", "The remaining notes are on the crystal's structure and ground state.", "The magnetic order is undecided, since the lowest states are too close to rank with confidence.", "The Ru ions lie on a symmetry axis and, by a rough count from the net moment, may have their d level partly filled, and no run started from a Jahn–Teller distortion that alternates from ion to ion. So r²SCAN could have missed a gap that needs such a distortion, or an order of the orbitals or charges.", "The ground state leaves out spin–orbit coupling, which is strong on Ru, and can change or remove the moments, and with them the order and any gap."]}, "run_times": {"this_property": ["r²SCAN relaxation in a fixed cell, 5 runs (7 atoms, 972 k-points, spin-polarised): from 23 s to 2.1 min (both of those: 5 steps) on 16 vCPUs, summing to 4.5 min.", "r²SCAN finite-difference Γ-point phonons with their ground state, 3 runs (7 atoms, 972 k-points, spin-polarised): 2.6 to 4.2 min each on 16 vCPUs, summing to 11 min.", "Together these used 4.1 vCPU-hours."]}}